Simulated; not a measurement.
{"material": "amorphous SiO₂/largely crystalline HfO₂ with an oxide layer of Ac, at 10.9×10¹⁴ cations/cm²", "family": "thinner and thicker dipole layers between amorphous silica and largely crystalline hafnia", "design": {"dopant": "Ac", "codopant": null, "share": 50, "cations": 12}, "added_cations_1e14_per_cm2": {"Ac": 10.88}, "method": "Learned potentials made this structure. NEP89 quenched the two films, and PET-MAD relaxed them, and then, with every mass set to 25 u, melted the middle of the stack at 5000 K, held it at 3200 K for 4.5 ps, cooled it to 1400 K in 9 ps and then to 100 K, and relaxed it. r²SCAN at 500 eV (PAW, Γ point, dipole correction) then relaxed it for up to 12 steps, towards 0.12 eV/Å. Atoms tagged 0 stayed where the potentials put them, and those tagged 2 moved as one body. The undoped stacks' and crystalline oxides' values were calculated beforehand in the DFT code, with the same PAW files. A threshold shift is the vacuum step of a blank, which is the same stack with a layer of HfO₂, less this stack's. The blank's layer has as many cations as this one. What HSE06 adds to the blank is taken from a blank with eight. No cell was tested for whether bonds still join the silica to the hafnia.", "check_against_measurements": "At this dose the method failed its check. With La, Al and Y, mean shifts from the blank were 0.37 V off, where predicting no shift gives 0.29, though the three came out in the measured order. From the stack with no layer, which wasn't the check's zero, they were 0.20 V off. The measured values were interpolated or scaled from other doses, and the other elements and quantities are unchecked at this one. No measured shift was compared for Ac.", "limits": "There is no silicon channel, gate metal or fixed charge, and the layer was put at the interface by hand. The potentials have no explicit long-range electrostatics. PET-MAD's energies favour large dipoles more than r²SCAN's do, so it probably exaggerates differences between layers. The slab's free faces can set its gap. The melt's height is fixed by an assumed volume for each oxide, which the added thickness mostly repeats.", "note": "This is one small glass. Its step scatters from glass to glass by 0.6 to 1.2 V, depending on the layer, so only the mean of many is a prediction. A state's shares are as the DFT code divides it among the atoms, and another division would give other shares.", "zero_of_the_shifts": "The blank only adds HfO₂ to HfO₂, which should shift nothing, yet its vacuum step lies 0.41 ± 0.05 V from that of the stack with no layer, for an unknown cause. So the zero of these shifts is unsure by about that much, and those from the blank were mostly more negative than the measured ones.", "threshold_shift_of_all_cells_V": {"mean": -0.761, "standard_error": 0.081, "cells": 127, "mean_from_the_stack_with_no_layer": -0.349}, "r2SCAN": {"vacuum_step_hafnia_less_silica_eV": -1.117, "slab_gap_eV": 3.833, "highest_filled_state_shares": {"O": 0.92, "Si": 0.0, "Hf": 0.02, "Ac": 0.06}, "lowest_empty_state_shares": {"O": 0.41, "Si": 0.0, "Hf": 0.59, "Ac": 0.0}, "threshold_shift_V": 0.06, "largest_force_left_eV_per_angstrom": 0.609, "dopants": {"Ac": {"effective_coordination_number": 5.42, "oxygen_bond_angstrom": 2.492, "share_of_its_oxygens_on_Si": 0.32, "share_of_its_oxygens_on_Hf": 0.53}}, "Si_O_Si_bridges": 43, "oxygens_on_one_Si": 10, "O_O_bonds": 0}, "structure_from_the_learned_potentials": {"cell_angstrom": [10.5, 10.5, 32.0], "elements": "O Si O O Si O O O Si O O O Si Si O O Si O O Si Si Si O O O O O O O Si Si O O Si O Si Si O Si O O O O O O O Si O O Si O Si O Si O Si O O O Si O O O Si O O Si Si O O O O O O Hf O O Hf O Hf O Hf O O Hf O O O O O O Hf O O Hf Hf O O Hf O Hf O O O O O O Hf Hf Hf O Hf O Hf Hf O Hf O O O O Hf O O O Hf Hf O O Hf O O O Hf O O Hf O O O Hf O O O Ac O Ac O O Ac O O O O O Ac Ac O Ac O O Ac O Ac O Ac Ac O O O Ac O O Ac", "tags": "111010011110011110000000011011011100110100001000111110100110100100001011222122221211212122112121111122112111112221121122112212211222121112221221111111111111111111111111111111", "positions_angstrom": [[2.351, 4.719, 14.534], [0.88, 4.875, 13.856], [5.946, 6.104, 9.424], [5.727, 4.44, 7.571], [5.904, 8.304, 11.217], [9.86, 3.636, 6.171], [4.069, 10.345, 7.909], [7.351, 7.859, 10.509], [3.252, 1.634, 11.644], [6.874, 3.853, 9.961], [8.815, 7.887, 12.955], [3.89, 1.062, 5.567], [5.192, 7.603, 6.355], [5.996, 0.988, 11.132], [2.67, 3.149, 11.479], [3.235, 5.785, 9.414], [1.629, 6.026, 9.574], [2.062, 2.992, 5.92], [9.553, 6.292, 6.329], [6.739, 4.906, 8.728], [4.602, 10.347, 6.364], [10.162, 10.208, 6.797], [0.714, 2.523, 8.107], [4.682, 3.587, 5.483], [3.867, 2.398, 7.826], [3.973, 9.411, 15.892], [10.208, 9.312, 15.436], [0.279, 1.008, 5.999], [8.817, 2.149, 9.254], [8.471, 8.659, 9.616], [3.622, 2.554, 6.206], [2.851, 7.886, 13.291], [4.871, 1.788, 12.018], [9.558, 9.169, 12.373], [6.201, 0.14, 6.532], [4.479, 6.776, 9.199], [1.588, 7.533, 12.351], [0.512, 1.983, 10.58], [4.22, 1.172, 8.851], [3.21, 1.002, 10.123], [7.399, 4.626, 5.595], [4.439, 8.884, 5.657], [8.222, 4.952, 8.042], [5.248, 6.187, 5.56], [5.683, 1.215, 9.548], [1.017, 6.368, 8.036], [5.783, 4.693, 5.978], [9.318, 7.638, 8.664], [9.304, 9.443, 10.769], [1.057, 3.404, 11.236], [8.267, 9.972, 20.271], [8.929, 10.21, 14.923], [2.597, 0.852, 12.854], [8.778, 4.847, 6.495], [9.193, 10.465, 13.307], [7.301, 9.563, 7.034], [8.658, 9.953, 6.256], [0.95, 4.696, 10.227], [5.891, 7.38, 12.532], [10.303, 7.266, 7.42], [7.399, 1.703, 11.429], [10.142, 0.188, 8.351], [4.367, 7.405, 7.725], [8.087, 2.871, 10.505], [7.586, 9.566, 8.637], [0.325, 8.695, 6.766], [10.347, 1.604, 9.118], [0.586, 2.57, 6.491], [8.994, 3.826, 11.378], [6.732, 8.081, 6.632], [1.558, 7.21, 10.723], [4.615, 8.004, 10.272], [8.781, 9.467, 24.503], [5.282, 6.744, 24.702], [1.782, 8.218, 26.088], [6.966, 5.72, 22.871], [3.524, 1.822, 26.512], [0.028, 0.382, 24.982], [5.275, 4.214, 24.505], [0.028, 5.63, 24.989], [8.783, 4.463, 20.881], [5.284, 8.217, 26.092], [2.894, 3.201, 21.546], [3.734, 5.357, 22.848], [7.03, 0.38, 24.989], [9.779, 8.913, 18.216], [7.027, 1.82, 26.517], [5.401, 4.624, 20.882], [0.032, 9.513, 26.455], [1.78, 6.743, 24.7], [3.281, 0.218, 22.845], [8.609, 6.563, 21.981], [1.778, 1.494, 24.696], [2.457, 7.652, 18.165], [8.776, 2.966, 26.093], [1.706, 4.819, 22.303], [4.138, 8.263, 22.284], [1.796, 6.872, 21.877], [9.486, 4.492, 18.917], [9.032, 1.548, 21.564], [1.776, 2.966, 26.089], [7.035, 9.513, 26.465], [7.021, 2.999, 22.49], [1.811, 9.602, 20.898], [3.531, 7.074, 26.512], [0.614, 3.422, 18.14], [5.406, 7.084, 19.963], [9.033, 3.35, 22.538], [1.699, 1.309, 21.894], [7.043, 8.373, 19.705], [0.028, 1.819, 26.513], [3.529, 5.63, 24.987], [8.78, 6.744, 24.701], [2.119, 3.418, 19.475], [2.176, 8.661, 22.563], [8.778, 1.497, 24.7], [5.064, 3.443, 22.401], [5.018, 1.584, 21.562], [3.534, 9.516, 26.463], [0.033, 7.071, 26.516], [10.496, 6.072, 17.963], [8.888, 10.023, 22.227], [5.287, 9.464, 24.507], [5.28, 1.493, 24.703], [0.567, 2.936, 22.44], [8.782, 8.217, 26.09], [7.029, 5.629, 24.99], [9.791, 8.198, 22.074], [8.584, 2.688, 18.504], [3.529, 0.38, 24.986], [7.019, 4.262, 26.466], [1.786, 9.465, 24.502], [10.229, 5.419, 22.857], [5.276, 2.968, 26.091], [7.023, 0.139, 22.845], [8.521, 6.881, 19.997], [5.206, 10.092, 22.152], [8.77, 4.216, 24.508], [7.033, 7.07, 26.517], [1.776, 4.215, 24.506], [5.319, 6.568, 21.874], [0.021, 4.262, 26.462], [3.524, 4.265, 26.463], [4.643, 6.084, 15.949], [5.489, 8.105, 14.846], [0.759, 6.278, 13.014], [7.11, 1.724, 20.233], [6.95, 8.029, 21.854], [9.016, 1.116, 15.744], [8.929, 7.485, 16.63], [5.928, 3.47, 16.268], [1.055, 4.86, 20.319], [0.258, 0.173, 22.87], [1.849, 0.297, 17.084], [5.583, 9.883, 20.15], [1.972, 9.981, 14.632], [8.25, 3.464, 15.744], [8.073, 5.117, 17.568], [0.578, 7.621, 19.77], [1.624, 1.493, 19.908], [0.583, 3.698, 12.779], [4.815, 4.185, 14.432], [6.759, 7.84, 17.76], [10.294, 0.727, 18.023], [7.598, 9.338, 15.257], [3.521, 9.661, 18.232], [5.672, 5.392, 18.142], [0.676, 8.907, 12.513], [5.979, 9.906, 11.548], [7.049, 4.866, 14.053], [8.046, 5.847, 12.186], [3.395, 4.301, 18.262], [10.28, 4.961, 15.051], [2.08, 5.709, 16.78]]}, "structure_after_r2SCAN": {"cell_angstrom": [10.5, 10.5, 32.0], "elements": "O Si O O Si O O O Si O O O Si Si O O Si O O Si Si Si O O O O O O O Si Si O O Si O Si Si O Si O O O O O O O Si O O Si O Si O Si O Si O O O Si O O O Si O O Si Si O O O O O O Hf O O Hf O Hf O Hf O O Hf O O O O O O Hf O O Hf Hf O O Hf O Hf O O O O O O Hf Hf Hf O Hf O Hf Hf O Hf O O O O Hf O O O Hf Hf O O Hf O O O Hf O O Hf O O O Hf O O O Ac O Ac O O Ac O O O O O Ac Ac O Ac O O Ac O Ac O Ac Ac O O O Ac O O Ac", "tags": "111010011110011110000000011011011100110100001000111110100110100100001011222122221211212122112121111122112111112221121122112212211222121112221221111111111111111111111111111111", "positions_angstrom": [[1.978, 4.43, 14.539], [0.639, 4.743, 13.692], [5.95, 6.101, 9.426], [5.727, 4.44, 7.571], [5.872, 8.355, 11.198], [9.86, 3.636, 6.171], [4.069, 10.345, 7.909], [7.307, 7.888, 10.484], [3.285, 1.668, 11.618], [6.834, 3.821, 9.922], [8.918, 7.678, 12.828], [3.89, 1.062, 5.567], [5.192, 7.603, 6.355], [6.023, 1.027, 11.08], [2.705, 3.18, 11.394], [3.266, 5.741, 9.366], [1.657, 5.988, 9.537], [2.062, 2.992, 5.92], [9.553, 6.292, 6.329], [6.739, 4.906, 8.728], [4.602, 10.347, 6.364], [10.162, 10.208, 6.797], [0.714, 2.523, 8.107], [4.682, 3.587, 5.483], [3.867, 2.398, 7.826], [3.768, 9.401, 15.805], [10.003, 9.166, 15.447], [0.279, 1.008, 5.999], [8.82, 2.155, 9.206], [8.455, 8.639, 9.612], [3.622, 2.554, 6.206], [2.884, 7.789, 13.236], [4.908, 1.857, 11.95], [9.602, 9.007, 12.299], [6.201, 0.14, 6.532], [4.479, 6.776, 9.199], [1.639, 7.43, 12.296], [0.545, 1.92, 10.544], [4.22, 1.172, 8.851], [3.23, 0.983, 10.124], [7.399, 4.626, 5.595], [4.439, 8.884, 5.657], [8.222, 4.952, 8.042], [5.248, 6.187, 5.56], [5.698, 1.252, 9.496], [1.017, 6.368, 8.036], [5.783, 4.693, 5.978], [9.318, 7.638, 8.664], [9.353, 9.379, 10.721], [1.08, 3.365, 11.144], [8.054, 9.834, 19.962], [8.728, 9.976, 14.777], [2.656, 0.98, 12.884], [8.778, 4.847, 6.495], [9.196, 10.289, 13.215], [7.301, 9.563, 7.034], [8.658, 9.953, 6.256], [0.975, 4.637, 10.119], [5.831, 7.43, 12.485], [10.303, 7.266, 7.42], [7.438, 1.717, 11.393], [10.142, 0.188, 8.351], [4.367, 7.405, 7.725], [8.095, 2.889, 10.452], [7.586, 9.566, 8.637], [0.325, 8.695, 6.766], [10.347, 1.604, 9.118], [0.586, 2.57, 6.491], [8.99, 3.904, 11.245], [6.732, 8.081, 6.632], [1.609, 7.176, 10.655], [4.595, 8.026, 10.233], [8.486, 9.236, 24.145], [4.986, 6.513, 24.344], [1.487, 7.987, 25.73], [6.678, 5.523, 22.53], [3.228, 1.592, 26.153], [-0.267, 0.151, 24.623], [4.979, 3.984, 24.147], [-0.267, 5.4, 24.63], [8.49, 4.15, 20.516], [4.988, 7.987, 25.734], [2.584, 2.971, 21.229], [3.433, 5.155, 22.493], [6.734, 0.149, 24.631], [8.781, 8.551, 18.029], [6.732, 1.589, 26.159], [5.122, 4.43, 20.533], [-0.264, 9.282, 26.097], [1.484, 6.513, 24.342], [3.004, 0.007, 22.498], [8.312, 6.371, 21.647], [1.483, 1.263, 24.338], [2.061, 7.615, 17.909], [8.48, 2.736, 25.734], [1.406, 4.633, 21.914], [3.876, 8.072, 21.868], [1.497, 6.682, 21.483], [9.234, 4.294, 18.57], [8.74, 1.341, 21.289], [1.481, 2.735, 25.731], [6.739, 9.283, 26.107], [6.69, 2.786, 22.158], [1.552, 9.387, 20.531], [3.236, 6.843, 26.153], [0.356, 3.271, 17.754], [5.225, 6.917, 19.566], [8.723, 3.128, 22.184], [1.387, 1.129, 21.59], [7.006, 8.17, 19.13], [-0.267, 1.588, 26.155], [3.234, 5.4, 24.628], [8.485, 6.514, 24.343], [1.78, 3.138, 19.118], [1.908, 8.455, 22.175], [8.483, 1.266, 24.341], [4.75, 3.249, 22.026], [4.707, 1.382, 21.148], [3.238, 9.285, 26.105], [-0.263, 6.841, 26.158], [10.177, 5.917, 17.662], [8.579, 9.82, 21.879], [4.991, 9.234, 24.148], [4.984, 1.262, 24.345], [0.262, 2.737, 22.154], [8.487, 7.987, 25.731], [6.733, 5.398, 24.632], [9.503, 7.994, 21.731], [8.372, 2.443, 18.158], [3.233, 0.149, 24.628], [6.724, 4.031, 26.108], [1.49, 9.234, 24.144], [9.947, 5.222, 22.518], [4.98, 2.737, 25.733], [6.709, -0.076, 22.503], [8.208, 6.531, 19.676], [4.95, 9.898, 21.708], [8.475, 3.986, 24.15], [6.738, 6.839, 26.159], [1.481, 3.984, 24.148], [5.084, 6.414, 21.429], [-0.274, 4.031, 26.104], [3.229, 4.034, 26.105], [4.237, 5.756, 15.821], [5.152, 7.846, 14.825], [0.847, 6.124, 12.85], [6.843, 1.56, 19.865], [6.728, 7.834, 21.449], [8.685, 0.89, 15.574], [8.617, 7.1, 16.115], [5.645, 3.112, 16.087], [0.759, 4.634, 19.964], [-0.025, -0.059, 22.536], [1.557, 0.262, 16.912], [5.429, 9.705, 19.74], [1.812, 9.999, 14.574], [7.923, 3.203, 15.456], [7.834, 4.862, 17.221], [0.181, 7.495, 19.408], [1.194, 1.273, 19.634], [0.507, 3.527, 12.636], [4.436, 3.86, 14.29], [6.387, 7.495, 17.273], [9.891, 0.444, 17.742], [7.396, 9.086, 14.919], [3.256, 9.578, 18.106], [5.442, 5.083, 17.879], [0.718, 8.798, 12.452], [5.955, 9.958, 11.474], [6.636, 4.796, 13.945], [7.787, 5.767, 12.161], [3.18, 3.945, 18.051], [9.804, 4.921, 14.598], [1.871, 5.527, 16.678]]}, "run_times": ["melt and quench of 2 cells with the learned potential PET-MAD, 64 runs (174 atoms): 2,699 to 5,147 s each on 4 vCPUs (AMD EPYC, Intel Xeon).", "r²SCAN relaxation, 128 runs (174 atoms): 419 to 4,135 s each on 16 vCPUs (AMD EPYC, Intel Xeon).", "a step, with no result as it stopped with an error, 8 runs: 7 to 9 s each on 16 vCPUs (AMD EPYC, Intel Xeon)."]}